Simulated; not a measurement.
{"formula": "Ba2HoInSe5", "space_group": "Cmc2_1", "property": "surface energy and band edges", "of": {"face": "(1 0 0)", "termination": "half a plane of Ba2HoInSe5, with Ba2HoInSe5 at 2.13 Å beneath it as cut"}, "method": {"name": "r²SCAN+rVV10 on a slab, with HSE06 for the band edges that are marked so", "program": "our DFT code", "known_error": "In our tests on ten faces, ionisation energies were on average 0.4 eV off in HSE06 and 0.8 in r²SCAN, and up to 1.1 and 1.7 too low (MgO), and seven faces' affinities 0.3 and 0.4 eV off on average, and up to 0.9 and 1.2; the surface energy is untested."}, "notes": ["The band edges are the crystal's own, and leave out the face's states in the gap.", "The cut leaves half of one plane on each side, and a face that ends in a whole plane can have very different values.", "The cut breaks 9.6 Ba–Se (3.26 to 3.54 Å), 3.2 Ho–Se (2.82 to 2.93 Å) and 1.6 In–Se (2.61 Å) bonds per nm², for the two new faces together.", "The band edges leave out the 4f levels of Ho, which may really lie in the gap and set the ionisation energy or the affinity.", "The slab is bare and stoichiometric. A learned potential (PET-OMat) chose its cut and starting positions, from which r²SCAN+rVV10 relaxed it, with its middle held. A reconstruction may have been missed.", "The remaining notes are on the crystal's structure and ground state.", "Ho is calculated as trivalent, with its 4f electrons held in the core, so their moment and levels are left out. Its PAW file is pslibrary's, regenerated with an added f projector that was set by agreement with VASP.", "The gap in r²SCAN+rVV10 is typically 20 to 30% too narrow, by our tests."], "structure": {"cell": {"a": 4.256, "b": 18.779, "c": 13.309}, "sites": [["Ba", "4a", 0, 0.1175, 0], ["Ba", "4a", 0, 0.1329, 0.3686], ["Ho", "4a", 0, 0.2109, 0.6643], ["In", "4a", 0, 0.448, 0.2446], ["Se", "4a", 0, 0.0506, 0.6308], ["Se", "4a", 0, 0.2911, 0.0255], ["Se", "4a", 0, 0.3125, 0.3121], ["Se", "4a", 0, 0.356, 0.6815], ["Se", "4a", 0, 0.495, 0.9161]], "relaxed_in": "r²SCAN+rVV10", "starting_structure": "a calculated one from the Open Quantum Materials Database", "slab": {"atoms": 144, "thickness_A": 17.0, "surface_cell": {"a": 13.31, "b": 18.78, "gamma": 90.0}}}, "values": {"surface_energy_J_per_m2": 0.84, "ionisation_energy_eV": 5.03, "electron_affinity_eV": 3.43, "ionisation_energy_hse06_eV": 5.29, "electron_affinity_hse06_eV": 3.23, "gap_at_face_eV": 1.34, "filled_surface_states_above_valence_top_eV": 0.26, "tensile_surface_stress_averaged_over_directions_N_per_m": 0.3, "outer_atoms_move_out_from_slab_middle_A": {"Se": {"least": -0.12, "greatest": 0.29}, "Ba": -0.12, "Ho": -0.56, "In": -0.28}}, "ground_state": {"method": "r²SCAN+rVV10", "program": "our DFT code", "energy_above_hull_meV_per_atom": 0, "magnetic_order_without_4f_moments": "none"}, "run_times": {"this_property": ["The learned potential PET-OMat, first guess at the structure, which DFT may not use (18 atoms): 9 s on 4 vCPUs (Intel Xeon).", "The learned potential PET-OMat, screening and relaxations of candidate slabs, 4 runs (at most 128 atoms): from 53 s (1 face) to 5.5 min (14 faces) on 16 vCPUs, summing to 9.6 min.", "Our DFT code, r²SCAN+rVV10 relaxation in a fixed cell, 4 runs (cell with vacuum): from 45 s (36 atoms, 8 k-points, 7 steps) to 3.5 min (144 atoms, 2 k-points, 7 steps) on 16 vCPUs (AMD EPYC), summing to 8.6 min.", "Our DFT code, r²SCAN+rVV10 single point, 11 runs: from 41 s (36 atoms, 10 k-points, cell with vacuum) to 5.5 min (54 atoms, 52 k-points, cell with vacuum) on 16 vCPUs, summing to 25 min.", "Our DFT code, r²SCAN+rVV10 single point, 5 runs: from 35 s (18 atoms, 30 k-points) to 52 s (18 atoms, 40 k-points) on 4 vCPUs, summing to 3.6 min.", "Our DFT code, r²SCAN+rVV10 single point with band energies, 2 runs (cell with vacuum): 2.5 min (54 atoms, 10 k-points, bands at 21 k-points) and 19 min (144 atoms, 4 k-points, bands at 9 k-points) on 16 vCPUs.", "Our DFT code, r²SCAN+rVV10 single point with band energies, 2 runs (18 atoms, 20 k-points, bands at 1 k-point): 19 to 21 s each on 4 vCPUs (AMD EPYC).", "Our DFT code, HSE06 single point, 2 runs: 1.8 min (18 atoms, 20 k-points) and 27 min (90 atoms, 1 k-point, cell with vacuum) on 32 vCPUs (Intel Xeon).", "Our DFT code, HSE06 single point (36 atoms, 3 k-points, cell with vacuum): 11 min on 16 vCPUs (AMD EPYC).", "Together these used 36 vCPU-hours.", "These runs were for 4 cuts of its faces together."]}}